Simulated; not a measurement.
{"formula": "Cu2Pd3O8", "space_group": "C2/m", "property": "altermagnetism and spin splitting", "method": {"name": "r²SCAN+U (U = 3 eV on Cu)", "program": "dft", "known_error": "Its classing of a given order agreed with a second analysis for all 137 antiferromagnets in our tests, so it is as sure as the calculated order and structure."}, "notes": ["The remaining notes are on the crystal's structure and ground state.", "In our tests on ten oxides and oxychlorides of divalent Cu, the gap in r²SCAN with a U missed measured ones by 0.4 eV on average, and was from 1.0 too narrow to 0.4 too wide.", "r²SCAN+U can choose the wrong magnetic order, or give one to a crystal that really has none.", "Where Cu is beyond divalent, the gap and the moments can be false: r²SCAN with a U gave both to LaCuO₃, whose films are paramagnetic metals (Wang et al., arXiv:2504.07369, 2025)."], "values": {"is_altermagnet": false, "largest_spin_moment_within_a_sphere_μB": 0.69}, "structure": {"cell": {"a": 9.622, "b": 5.858, "c": 5.206, "beta": 101.08}, "sites": [["Cu", "4i", 0.2867, 0, 0.9365], ["Pd", "2a", 0, 0, 0], ["Pd", "4h", 0, 0.253, 0.5], ["O", "4i", 0.1078, 0, 0.365], ["O", "4i", 0.3921, 0, 0.6221], ["O", "8j", 0.1249, 0.2297, 0.8606]], "relaxed_in": "r²SCAN+U (U = 3 eV on Cu)", "starting_structure": "a calculated one from the Alexandria database"}, "ground_state": {"method": "r²SCAN+U", "program": "dft", "energy_above_hull_meV_per_atom": 34, "magnetic_order": "antiferromagnetic"}, "notes_on_the_results": {"notes": ["In the calculated order, spins are opposed in all of the Cu–Cu pairs at 3.11 Å and in all at 4.03 Å. The real crystal's pattern can be another.", "It isn't an altermagnet, since an inversion takes one spin's atoms to the other's, which makes the two spins' bands the same at every k-point. None of the orders that were searched is one."]}}